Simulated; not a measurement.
{"formula": "HfMoAs4", "space_group": "Cm", "property": "electric field gradients and quadrupole couplings", "method": {"name": "r²SCAN", "program": "dft", "known_error": "These runs use's own PAW data, which differ from the ground state's."}, "notes": ["The gradients are for atoms at rest. Vzz is the tensor's principal value of largest size. A coupling is the size of eQVzz/h, for the isotope's tabulated quadrupole moment Q (Stone, IAEA, INDC(NDS)-0833, 2021). A site's number counts its element's sites in the structure's order.", "Spin–orbit coupling is left out, which can move the gradients at and beside Hf. In our tests it moved some heavy elements' by next to nothing, and Bi's in Bi₂Se₃ by over half."], "caution": "Some of these results are doubtful; see the notes after them.", "values": {"sites": {"Hf": {"Vzz_1e21_V_per_m2": -7.76, "asymmetry": 0.22, "isotope": "177Hf", "quadrupole_coupling_size_MHz": 633, "highest_NQR_line_MHz": 135}, "Mo": {"Vzz_1e21_V_per_m2": -7.47, "asymmetry": 0.74, "isotope": "95Mo", "quadrupole_coupling_size_MHz": 3.97, "highest_NQR_line_MHz": 1.1}, "As1": {"Vzz_1e21_V_per_m2": -21.5, "asymmetry": 0.24, "Vzz_axis": "at 89° to its shortest bond (to As)", "isotope": "75As", "quadrupole_coupling_size_MHz": 162, "highest_NQR_line_MHz": 81.8}, "As2": {"Vzz_1e21_V_per_m2": 16.3, "asymmetry": 0.64, "Vzz_axis": "at 13° to its shortest bond (to As)", "isotope": "75As", "quadrupole_coupling_size_MHz": 123, "highest_NQR_line_MHz": 65.4}, "As3": {"Vzz_1e21_V_per_m2": -12.0, "asymmetry": 0.1, "Vzz_axis": "at 88° to its shortest bond (to Mo)", "isotope": "75As", "quadrupole_coupling_size_MHz": 90.0, "highest_NQR_line_MHz": 45.1}, "As4": {"Vzz_1e21_V_per_m2": -10.7, "asymmetry": 0.16, "Vzz_axis": "towards a neighbouring Hf", "isotope": "75As", "quadrupole_coupling_size_MHz": 80.8, "highest_NQR_line_MHz": 40.6}}}, "structure": {"cell": {"a": 9.368, "b": 3.405, "c": 7.903, "beta": 119.11}, "sites": [["Hf", "2a", 0, 0, 0], ["Mo", "2a", 0.3138, 0, 0.3946], ["As", "2a", 0.0083, 0, 0.6559], ["As", "2a", 0.2894, 0, 0.7102], ["As", "2a", 0.5651, 0, 0.3084], ["As", "2a", 0.7617, 0, 0.11]], "relaxed_in": "r²SCAN", "starting_structure": "a guess, made by putting other elements into another crystal's structure, and relaxing or resizing it with learned potentials"}, "ground_state": {"method": "r²SCAN", "program": "dft", "energy_above_hull_meV_per_atom": 33, "magnetic_order": "none"}, "notes_on_the_results": {"notes": ["By Löwdin's projections in the DFT code, As1's p orbital along the axis of Vzz holds 1.33 electrons, and the two across it 1.02 each on average; As2's p orbital along the axis of Vzz holds 0.97 electrons, and the two across it 1.24 each on average; As3's p orbital along the axis of Vzz holds 1.26 electrons, and the two across it 1.10 each on average. These counts move charge from anions to cations, so they compare only between sites with like neighbours, and to about 0.03 electron. In our tests such counts followed large changes of a gradient, but not always those of about 10%.", "At Hf and Mo, a coarser mesh of k-points may change the gradient by up to a quarter, or by 0.04 × 10²¹ V/m² where it is small.", "The remaining notes are on the crystal's structure and ground state.", "The ground state's bands, in r²SCAN, touch or overlap only slightly, and that functional can close a real gap."]}, "run_times": {"this_property": ["r²SCAN single point with electric field gradients (6 atoms, 3,750 k-points): 3.0 min on 16 vCPUs (Intel Xeon).", "r²SCAN single point with electric field gradients on a coarser k-mesh as a check (6 atoms, 1,944 k-points): 2.3 min on 4 vCPUs (Intel Xeon).", "r²SCAN single point (6 atoms, 384 k-points): 40 s on 4 vCPUs (AMD EPYC).", "Together these used 59 vCPU-minutes."]}}